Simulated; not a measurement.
{"formula": "Rb2SnTeS2", "space_group": "C2/m", "property": "Bader charges", "method": {"name": "r²SCAN+rVV10, with Bader's analysis of the density", "program": "our DFT code", "known_error": "In our tests on over 100 crystals, our DFT code's and VASP's mean charges of an element differed by 0.01 e in the median, and by about 0.3 e at most, in perchlorates, where our DFT code's match a calculation with all the electrons."}, "notes": ["Sites are numbered by element in the order of the structure's list, and are given only where an element's atoms differ by 0.05 e or more.", "A Bader charge is not an oxidation state: in a salt it's usually smaller, and in an alloy it also counts how the atoms share the space.", "Our own script averages the atoms' charges, and gives any maximum of the density on a bond between two like atoms of a non-metal or metalloid to those atoms.", "The values leave out spin–orbit coupling.", "The remaining notes are on the crystal's structure and ground state.", "The gap in r²SCAN+rVV10 is typically 20 to 30% too narrow, by our tests."], "values": {"mean_charges_e": {"Rb": 0.82, "Sn": 1.32, "Te": -0.82, "S": -1.07}, "charges_of_unlike_sites_e": {"S1": -1.03, "S2": -1.11}, "mean_basin_volumes_Å3": {"Rb": 30.1, "Sn": 21.0, "Te": 53.8, "S": 38.6}}, "structure": {"cell": {"a": 14.165, "b": 7.183, "c": 10.35, "beta": 126.28}, "sites": [["Rb", "4i", 0.0734, 0, 0.3634], ["Rb", "4i", 0.2732, 0, 0.1436], ["Sn", "4i", 0.377, 0, 0.8097], ["Te", "4i", 0.3973, 0, 0.5682], ["S", "4g", 0, 0.2453, 0], ["S", "4i", 0.1963, 0, 0.7701]], "relaxed_in": "r²SCAN+rVV10", "starting_structure": "a calculated one from the Open Quantum Materials Database"}, "ground_state": {"method": "r²SCAN+rVV10", "program": "our DFT code", "energy_above_hull_meV_per_atom": 5, "magnetic_order": "none"}, "notes_on_the_results": {"notes": ["The remaining notes are on the crystal's structure and ground state.", "The crystal's relaxation began in space group P-1 with 12 atoms in the primitive cell, and ended within 0.03 Å of the higher symmetry of space group C2/m."]}, "run_times": {"this_property": ["Our DFT code, r²SCAN+rVV10 single point with Bader charges (12 atoms, 120 k-points): 29 s on 16 vCPUs (Intel Xeon)."]}}